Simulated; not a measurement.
{"property": "core-level binding energies and their shifts (XPS)", "surface": "bare TiN(100)", "species": "What this step leaves on the surface.", "step": "Dissociative adsorption, on bare TiN(100): GaEt₃ dissociates at its bond to Et", "equation": "GaEt₃ → GaEt₂* + Et*", "notation": "A star marks what is bound to the surface. Et is ethyl.", "molecules": ["GaEt₃, triethylgallium (TEGa)"], "series": ["Core levels after a step on several surfaces: GaEt₃ dissociates at its bond to Et, changing the surface", "Core levels after a step on bare TiN(100): MEt₃ dissociates at its bond to Et, changing the central atom M", "Core levels after a step on bare TiN(100): GaL₃ dissociates at its bond to L, changing the ligand L"], "slab": "The slab was cut from the bulk crystal, with 4 atomic layers. The lowest 2 are held at the bulk's places. Here its cell has 52 Ti, 52 N, Ga, 6 C and 15 H in all, on 1.16 nm², which makes 0.86 of the added species per nm².", "definition": "A binding energy is the energy that takes one electron out of that atom's core shell, with the other electrons relaxed and the nuclei held, as in the main line of an X-ray photoelectron spectrum (XPS). It counts from the Fermi level. For a shift from a gas, the clean face's work function is added. A shift is this line less the other, so that a positive one is a higher binding energy. Its initial-state part is the change in the depth of the shell's Kohn–Sham level without a hole, and its final-state part is the rest, which is negative where the hole is better screened. Satellites, multiplets and vibrations are left out.", "method": "Plane-wave PAW DFT in VASP 6.6.1, in r²SCAN, RPBE and PBEsol, all on that one structure, with a cutoff of 450 eV, real-space projectors, Gaussian smearing of 0.15 eV, a Γ-centred 3×3 mesh, and the Coulomb kernel cut off across the vacuum. The PAW files are Ti_sv, N_GW, Ga_d, C and H. Each energy is the difference of two self-consistent total energies, with and without the hole (ΔSCF). The hole is spherical and has no spin, and the rest of the core is frozen. The runs have no spin. The electron goes to the Fermi level. Our own classical correction, for a charge and its mirror image with the calculated dipole, takes out the repulsion of the hole's periodic images. Charges are Bader's, from critic2, and count the hole's own. They're only a rough guide to a shift, since a hole makes its atom's basin swell, and the border between two atoms of one element moves easily. So a species' gain of Bader electrons overstates what the hole draws from the slab, most of all where its atom is bonded to the surface. A bond here is a distance within about 0.4 Å of the sum of two covalent radii.", "scale": "The calculation gives only differences, so each functional is made to match one measured line of each element, which no shift depends on: Ga 2p3/2 at 1116.4 eV from the Fermi level in gallium (as given by the X-Ray Data Booklet); C 1s at 290.84 eV in CH4 gas (as given by Wang and Chong, 2025); Ti 2p3/2 at 453.8 eV from the Fermi level in titanium (as given by the X-Ray Data Booklet); N 1s at 405.52 eV in NH3 gas (as given by Jana and Herbert, 2023).", "known_errors": "Our lab check was on faces of metals, clean and with atoms or small molecules. r²SCAN missed 19 measured shifts of the substrate's own top atoms by 0.07 eV on average, or 20% of their mean size (RPBE by 0.06 eV and PBEsol by 0.06 eV), and by 0.1 at most, and had the right sign in 15 of the 15 of 0.2 eV or more. It missed 34 binding energies by 0.20 eV on average, or 0.05% (RPBE by 0.26 eV and PBEsol by 0.27 eV), and by 0.7 at most. In a change of those from one species or surface to another it missed by 0.29 eV, or 23% of the changes' mean size. That met our own marks. It had no case like this one, with such a species on this sort of substrate, so these values' errors may be larger. The scale of Ga and Ti is set in a metallic crystal, and carries over to other materials less well. On such scales r²SCAN's binding energies of gases were off from measurements by -0.1 to +0.1 eV for Sn, -1.2 to -0.3 eV for Ti, -1.1 to -0.3 eV for Cr, +0.3 to +0.4 eV for Fe and +0.2 to +0.9 eV for Co (at most 0.3%), and no other element was tested. A distance between such a line and another element's has that error too, and shifts between like compounds should be surer. On the molecules by which we chose the PAW files, r²SCAN's shifts differed on average from those of all-electron PySCF, whose whole core relaxes, by 0.04 eV for Ga (2%; 4 molecules; 0.29 eV in the final-state part alone), 0.05 eV for C (1%; 10 molecules; 0.03 eV in the final-state part alone), 0.09 eV for Ti (3%; 3 molecules; 0.10 eV in the final-state part alone) and 0.04 eV for N (1%; 8 molecules; 0.02 eV in the final-state part alone). In tests on Al, Cu or Ru, a line moved by 0.02 eV on average and 0.07 at most with the holes twice as far apart, at the same coverage (6 holes, in PBEsol); by 0.01 eV on average and 0.02 at most with a finer k-mesh (6 holes, in PBEsol); by 0.04 eV on average and 0.14 at most with a cutoff of 600 eV and exact projectors (6 holes, in r²SCAN). At the top of a tall species the holes' distance moved one by 0.11 eV. No thicker slab of a metal was tested. No shift of a surface species from a free molecule was checked against measurements, and such a one also has the error of the face's vacuum level. The lines are for this coverage, and include the field of the species in the other cells. In three PBEsol tests outside metals, a quarter of the coverage moved a line by 0.14 to 0.37 eV, or 14 to 27% of the species' change to the vacuum level. A line also depends on its structure: bonds 0.02 Å shorter moved one molecule's Hf 4f by 0.22 eV.", "substrate": {"about": "Its own lines are of a hole in a supercell of 128 atoms of the bulk crystal, at the slab's calculated lattice. The scales' crystals have lattices of their own, so even a pure metal's line can differ a little from the one that sets its scale.", "binding_energy_eV": {"Ti 2p3/2": {"r²SCAN": 454.73, "RPBE": 454.75, "PBEsol": 454.76}, "N 1s": {"r²SCAN": 397.22, "RPBE": 397.22, "PBEsol": 397.43}}, "clean_face's_work_function_eV": {"r²SCAN": 2.71, "RPBE": 2.63, "PBEsol": 2.91}, "work_function_with_the_species_in_r²SCAN_eV": 3.3}, "lines": [{"line": "Ga 2p3/2", "atom": "Ga1", "which_is": "Ga in C4H10Ga, bonded to 2 C, and to N and Ti of the surface", "atoms_like_it_with_itself": 1, "bond_lengths_ang": {"C": [2.02, 2.03], "surface N": [2.17], "surface Ti": [2.59]}, "height_over_the_clean_face's_outermost_heavy_atom_ang": 2.1, "binding_energy_eV": {"r²SCAN": 1116.27, "RPBE": 1116.22, "PBEsol": 1116.19}, "shifts": [{"from": "free GaEt3's Ga bonded to 3 C", "eV": {"r²SCAN": -3.78, "RPBE": -3.76, "PBEsol": -3.57}, "initial-state_part_in_r²SCAN_eV": -0.92, "final-state_part_in_r²SCAN_eV": -2.86}], "in_r²SCAN": {"bader_charge_without_and_with_the_hole_e": [0.75, 0.81], "species'_gain_of_bader_electrons_with_the_hole": 0.84, "correction_for_the_hole's_images_already_included_eV": -0.01}}, {"line": "C 1s", "atom": "C2", "which_is": "C in C2H5, bonded to 2 H and C, and to Ti of the surface", "atoms_like_it_with_itself": 1, "bond_lengths_ang": {"H": [1.09, 1.1], "C": [1.52], "surface Ti": [2.2]}, "height_over_the_clean_face's_outermost_heavy_atom_ang": 2.2, "binding_energy_eV": {"r²SCAN": 283.29, "RPBE": 283.27, "PBEsol": 283.31}, "shifts": [{"from": "free GaEt3's C bonded to 2 H, C and Ga", "eV": {"r²SCAN": -3.49, "RPBE": -3.55, "PBEsol": -3.39}, "initial-state_part_in_r²SCAN_eV": -1.23, "final-state_part_in_r²SCAN_eV": -2.26}], "in_r²SCAN": {"bader_charge_without_and_with_the_hole_e": [-0.31, -1.14], "species'_gain_of_bader_electrons_with_the_hole": 0.6, "correction_for_the_hole's_images_already_included_eV": -0.03}}, {"line": "C 1s", "atom": "C3", "which_is": "C in C4H10Ga, bonded to 2 H, C and Ga", "atoms_like_it_with_itself": 2, "bond_lengths_ang": {"H": [1.09, 1.11], "C": [1.53], "Ga": [2.02]}, "height_over_the_clean_face's_outermost_heavy_atom_ang": 2.9, "binding_energy_eV": {"r²SCAN": 284.16, "RPBE": 284.16, "PBEsol": 284.2}, "shifts": [{"from": "free GaEt3's C bonded to 2 H, C and Ga", "eV": {"r²SCAN": -2.61, "RPBE": -2.65, "PBEsol": -2.5}, "initial-state_part_in_r²SCAN_eV": -0.42, "final-state_part_in_r²SCAN_eV": -2.19}], "in_r²SCAN": {"bader_charge_without_and_with_the_hole_e": [-0.32, -1.14], "species'_gain_of_bader_electrons_with_the_hole": 0.64, "range_of_the_like_atoms'_initial-state_shifts_from_this_one_eV": [0.0, 0.13], "correction_for_the_hole's_images_already_included_eV": -0.06}}, {"line": "C 1s", "atom": "C4", "which_is": "C in C2H5, bonded to 3 H and C", "atoms_like_it_with_itself": 1, "bond_lengths_ang": {"H": [1.09, 1.1, 1.11], "C": [1.52]}, "height_over_the_clean_face's_outermost_heavy_atom_ang": 2.7, "binding_energy_eV": {"r²SCAN": 285.15, "RPBE": 285.09, "PBEsol": 285.01}, "shifts": [{"from": "free GaEt3's C bonded to 3 H and C", "eV": {"r²SCAN": -2.46, "RPBE": -2.56, "PBEsol": -2.43}, "initial-state_part_in_r²SCAN_eV": -0.35, "final-state_part_in_r²SCAN_eV": -2.11}], "in_r²SCAN": {"bader_charge_without_and_with_the_hole_e": [0.04, -1.11], "species'_gain_of_bader_electrons_with_the_hole": 0.51, "correction_for_the_hole's_images_already_included_eV": -0.05}}, {"line": "C 1s", "atom": "C5", "which_is": "C in C4H10Ga, bonded to 3 H and C", "atoms_like_it_with_itself": 2, "bond_lengths_ang": {"H": [1.09, 1.09, 1.09], "C": [1.53]}, "height_over_the_clean_face's_outermost_heavy_atom_ang": 4.4, "doubt": "With a hole in every cell the work function is under 2 eV, so the species probably draws too many electrons. In one such test, putting the holes twice as far apart cut those by 30%, and the line by 0.11 eV. The hole draws much of an electron from the slab, although it lies over 4 Å above the surface. That state may be weak in a spectrum, whose main line would then lie higher.", "binding_energy_eV": {"r²SCAN": 285.61, "RPBE": 285.55, "PBEsol": 285.5}, "shifts": [{"from": "free GaEt3's C bonded to 3 H and C", "eV": {"r²SCAN": -2.01, "RPBE": -2.1, "PBEsol": -1.94}, "initial-state_part_in_r²SCAN_eV": -0.49, "final-state_part_in_r²SCAN_eV": -1.52}], "in_r²SCAN": {"bader_charge_without_and_with_the_hole_e": [0.01, -1.08], "species'_gain_of_bader_electrons_with_the_hole": 0.67, "range_of_the_like_atoms'_initial-state_shifts_from_this_one_eV": [0.0, 0.08], "correction_for_the_hole's_images_already_included_eV": -0.13}}, {"line": "Ti 2p3/2", "atom": "Ti6", "which_is": "surface Ti bonded to 5 N, and to C of the species", "atoms_like_it_with_itself": 1, "bond_lengths_ang": {"N": [2.1, 2.12, 2.13, 2.13, 2.25], "species C": [2.2]}, "height_over_the_clean_face's_outermost_heavy_atom_ang": 0.1, "binding_energy_eV": {"r²SCAN": 455.1, "RPBE": 455.01, "PBEsol": 454.98}, "shifts": [{"from": "the substrate's own line", "eV": {"r²SCAN": 0.37, "RPBE": 0.26, "PBEsol": 0.22}, "initial-state_part_in_r²SCAN_eV": 0.31, "final-state_part_in_r²SCAN_eV": 0.06}], "in_r²SCAN": {"bader_charge_without_and_with_the_hole_e": [1.92, 1.54], "correction_for_the_hole's_images_already_included_eV": 0.0}}, {"line": "N 1s", "atom": "N7", "which_is": "surface N bonded to 5 Ti, and to Ga of the species", "atoms_like_it_with_itself": 1, "bond_lengths_ang": {"Ti": [2.13, 2.13, 2.15, 2.15, 2.25], "species Ga": [2.17]}, "height_over_the_clean_face's_outermost_heavy_atom_ang": 0.0, "binding_energy_eV": {"r²SCAN": 397.0, "RPBE": 397.01, "PBEsol": 397.24}, "shifts": [{"from": "the substrate's own line", "eV": {"r²SCAN": -0.22, "RPBE": -0.21, "PBEsol": -0.19}, "initial-state_part_in_r²SCAN_eV": -0.12, "final-state_part_in_r²SCAN_eV": -0.1}], "in_r²SCAN": {"bader_charge_without_and_with_the_hole_e": [-1.76, -1.48], "correction_for_the_hole's_images_already_included_eV": 0.0}}, {"line": "Ti 2p3/2", "atom": "Ti8", "which_is": "surface Ti bonded to 5 N, and to Ga of the species", "atoms_like_it_with_itself": 1, "bond_lengths_ang": {"N": [2.03, 2.07, 2.13, 2.13, 2.25], "species Ga": [2.59]}, "height_over_the_clean_face's_outermost_heavy_atom_ang": -0.1, "binding_energy_eV": {"r²SCAN": 454.63, "RPBE": 454.6, "PBEsol": 454.58}, "shifts": [{"from": "the substrate's own line", "eV": {"r²SCAN": -0.1, "RPBE": -0.16, "PBEsol": -0.18}, "initial-state_part_in_r²SCAN_eV": -0.25, "final-state_part_in_r²SCAN_eV": 0.15}], "in_r²SCAN": {"bader_charge_without_and_with_the_hole_e": [1.7, 1.33], "correction_for_the_hole's_images_already_included_eV": 0.0}}], "agreement_of_the_functionals": {"shifts_whose_sign_they_agree_on": 8, "shifts_whose_sign_they_disagree_on": 0, "their_mean_span": "0.13 eV, or 7% of the shifts' mean size"}, "clean_face's_top_atoms'_binding_energies_in_r²SCAN_eV": ["N bonded to 5 Ti, 0.0 Å deep: 396.83", "Ti bonded to 5 N, 0.2 Å deep: 454.80", "N bonded to 6 Ti, 2.2 Å deep: 397.44", "Ti bonded to 6 N, 2.2 Å deep: 454.55"], "structure": {"about": "In Å, with z along the outward normal. The atoms with lines are numbered, and the rest of the species and the slab's nearest atoms follow.", "cell_ang": [[10.77, 0.0, 0.0], [0.0, 10.77, 0.0], [0.0, 0.0, 22.0]], "atoms": ["Ga1 0.00 0.00 0.00", "C2 3.39 0.54 0.18", "C3 0.84 -1.64 0.83", "C4 4.40 -0.50 0.63", "C5 1.21 -1.48 2.30", "Ti6 2.87 0.52 -1.95", "N7 0.78 0.10 -2.03", "Ti8 -1.43 -0.33 -2.14", "H 0.33 -1.21 2.90", "H 1.62 -2.40 2.73", "H 1.96 -0.70 2.46", "H 0.12 -2.45 0.71", "H 1.75 -1.93 0.27", "H 4.01 -1.52 0.52", "H 5.35 -0.43 0.07", "H 4.71 -0.40 1.68", "H 2.50 0.47 0.81", "H 3.80 1.55 0.37", "C -1.09 2.49 1.24", "C 0.22 1.87 0.76", "H -1.52 1.90 2.06", "H -0.96 3.51 1.61", "H -1.84 2.50 0.45", "H 0.93 1.78 1.58", "H 0.74 2.57 0.08", "N -3.41 -0.73 -2.07", "N -1.32 -0.31 -4.20", "N 4.91 0.94 -2.15", "N 3.23 -1.57 -2.10", "Ti 0.75 0.10 -4.16", "N -0.92 -2.40 -2.10", "N -1.75 1.77 -2.11", "N 2.41 2.60 -2.08", "Ti 1.18 -2.01 -2.18", "Ti 0.35 2.21 -2.17", "N 2.82 0.51 -4.20", "Ti 5.31 -1.15 -2.21", "N -0.08 4.25 -2.06", "Ti -3.40 -0.73 -4.24", "Ti -2.99 -2.81 -2.21", "Ti -3.82 1.36 -2.23", "Ti -0.91 -2.37 -4.23", "Ti -1.72 1.74 -4.23", "Ti 4.48 3.01 -2.23", "Ti -2.16 3.82 -2.22", "N 1.16 -1.97 -4.20", "N 0.34 2.17 -4.20", "Ti 4.86 0.92 -4.24", "Ti 3.22 -1.53 -4.22"]}, "run_times": ["the ground state of a slab in VASP, in PBEsol and then RPBE and then r²SCAN (126 atoms): 3,513 s on 16 vCPUs (Intel Xeon).", "a core hole of a slab in VASP, in PBEsol and then RPBE and then r²SCAN, 8 runs (126 atoms): 2,247 to 4,223 s each on 16 vCPUs (AMD EPYC, Intel Xeon)."]}